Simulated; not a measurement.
{"material": "amorphous Al₂O₃", "defect": "Rh in place of Al", "method": "These results are calculated by density functional theory, in the hybrid HSE06 unless a key names another functional. The film is modelled by 6 periodic cells, with no surface, which were chosen from 8 for a low energy and a wide gap. First the learned potential PET-MAD-S 1.6 quenched them from the melt at about 60 K/ps, with springs to keep hot anions from pairing. r²SCAN then aged each by keeping whichever of over 100 local disturbances lowered it, and r²SCAN+rVV10 relaxed it to zero stress. Plain r²SCAN then relaxed its atoms once more. Each site is a random Al atom of a cell. The film only relaxes about the defect, and isn't melted or annealed with it, so an impurity that was there during growth may be bonded otherwise. Our plane-wave PAW DFT code relaxed each charge at fixed volume and spin, first in r²SCAN (500 eV) from distorted starts and from the neighbouring charges' structures, and then in HSE06 (450 eV) from the best of those, at the k-point (¼, ¼, ¼), with Γ too for the band edges. Spin–orbit coupling and zero-point motion are left out. Charged cells have Kumagai and Oba's correction, and vertical levels that of Gake et al., both in our own code, with the film's dielectric constants from perturbation theory in r²SCAN, at Γ in one to three of its cells.", "known_error": "In our tests, mostly on vacancies, H and main-group guests in oxides and nitrides, a site's thermodynamic level in HSE06 moved by 0.05 eV in VASP at the same structures (root mean square), by 0.2 in a cell four times as large, and by 0.2 with 60% more starts, which moved a mean of six sites by 0.1. Most hardly moved, and a few by 1 eV or more. Those starts moved HSE06's vertical levels by 0.4 eV, and formation energies in both HSE06 and r²SCAN by 0.2, apart from two sites in Si₃N₄. Where we compared them, HSE06's gaps of such cells lay from about 1.5 eV under measured ones (SiO₂ and AlN) to about 1 over (Nb₂O₅), so whether a level near an edge is in a real film's gap isn't settled.", "check_against_measurements": "In HSE06, eleven vertical levels in amorphous oxides were 0.9 eV from measured absorption, photoemission and detrapping energies (root mean square), which misses our bar of 0.6, though an absorption also has the attraction that these leave out. The error in a change was 1.2 eV, against 2.1 for predicting none. HSE06's thermodynamic levels in two silicate glasses failed against redox potentials in melts: under 80% of pairs were in order, and changes were worse than predicting none. A melt compensates each charge and these cells don't, and the errors follow the defect's charge, by about 1 eV for each unit.", "definitions": "A level is the Fermi level at which two relaxed charges are equal in energy, whatever barrier lies between them. A vertical level keeps the atoms of its first charge, and has no attraction between electron and hole. Each method's edges are its own highest filled and lowest empty levels of the same cell with nothing added. They can be tail states, and they and the film's own traps can lie on the miscoordinated atoms that a fast quench leaves. U is the level at which a charge gains an electron less that at which it loses one. It is given only at sites where every carrier is on or beside the defect, and the spin on the Rh changes in both steps with no bond between anions made or broken, so its mean needn't be the difference of the mean levels. A carrier counts as spread if under about half of it lies in a sphere of 15 atoms' volume. So small a cell can't hold a shallow, hydrogen-like state. A state with no unpaired electron is spin-restricted. Each method has its own state of each charge, which is the lowest that it found, except that one with a spread carrier has to be 0.7 eV lower to count, and one with a carrier trapped elsewhere 0.5 eV. Charges that weren't tried can be lower, as the film itself can trap further carriers. A bond is any contact within 0.45 Å of the covalent radii's sum that no third atom bridges at over 80°. Formation energies have the Fermi level at the method's own valence edge, and exchange atoms with fcc Rh and fcc Al. They leave out what the glass itself gained, where undoing the defect shows a gain. If the Rh held all the change, its formal valence would be the charge plus 3. An atom's spin or share is that in its Voronoi cell.", "charges_tried": ["+1", "0", "−1", "−2"], "site": "1 of 6", "place_angstrom": [1.52, 3.31, 2.31], "bonds_of_the_Al_that_was_there_in_r2scan": "O at 1.71, O at 1.73, O at 1.74, O at 1.75 Å", "the_host_cells_atoms_by_number_of_bonds_in_r2scan": {"Al": {"4": 16, "5": 25, "6": 3}, "O": {"3": 57, "4": 9}}, "structure_before_relaxing_made_from_the_r2scan_host": {"lattice_angstrom": [[10.449, 0.259, -0.019], [0.262, 10.756, 0.165], [-0.018, 0.166, 10.526]], "positions_angstrom": {"Al1": [6.58, 10.98, 6.12], "Al2": [10.37, 10.93, 10.51], "Al3": [8.77, 9.14, 6.63], "Al4": [0.96, 8.06, 4.69], "Al5": [7.98, 6.15, 5.68], "Al6": [7.41, 5.79, 0.95], "Al7": [1.61, 1.05, 4.25], "Al8": [8.69, 9.91, 3.99], "Al9": [6.87, 8.11, 9.58], "Al10": [3.22, 6.97, 6.41], "Al11": [0.59, 3.12, 9.96], "Al12": [7.49, 10.69, 8.89], "Al13": [1.97, 8.17, 0.34], "Al14": [7.81, 3.78, 6.49], "Al15": [9.69, 1.61, 2.25], "Al16": [3.84, 7.44, 8.91], "Al17": [6.01, 8.2, 6.85], "Al18": [8.77, 5.45, 8.91], "Al19": [4.64, 2.1, 4.0], "Al20": [2.36, 0.94, 8.54], "Al21": [9.95, 7.95, 9.27], "Al22": [9.3, 7.01, 3.03], "Al23": [0.28, 5.63, 0.72], "Al24": [6.92, 1.86, 1.5], "Al25": [3.53, 3.02, 10.41], "Al26": [8.29, 2.46, 8.82], "Al27": [2.07, 0.73, 1.0], "Al28": [0.48, 2.52, 6.94], "Al29": [1.43, 8.69, 7.69], "Al30": [2.34, 6.33, 3.1], "Al31": [4.79, 7.46, 1.51], "Al32": [3.37, 9.71, 3.6], "Al33": [5.03, 2.28, 7.23], "Al34": [3.55, 10.23, 6.75], "Al35": [7.92, 4.07, 3.42], "Al36": [2.69, 4.0, 5.0], "Al37": [4.94, 5.2, 5.42], "Al38": [5.03, 4.35, 2.28], "Al39": [3.0, 4.25, 7.91], "Al40": [9.11, 1.53, 5.36], "Al41": [6.05, 3.78, 9.64], "Al42": [5.94, 10.16, 3.1], "Al43": [8.3, 9.64, 1.15], "O44": [1.94, 4.58, 3.37], "O45": [7.37, 9.26, 7.85], "O46": [2.87, 2.28, 4.47], "O47": [5.61, 1.81, 5.51], "O48": [8.24, 3.07, 4.85], "O49": [7.26, 5.09, 9.97], "O50": [0.45, 1.38, 5.6], "O51": [5.01, 6.96, 5.99], "O52": [10.07, 8.86, 7.75], "O53": [2.48, 8.13, 3.67], "O54": [6.75, 4.95, 2.36], "O55": [8.8, 0.74, 9.12], "O56": [8.7, 5.3, 7.07], "O57": [3.09, 5.77, 5.11], "O58": [8.58, 5.74, 4.06], "O59": [0.42, 1.44, 0.49], "O60": [3.13, 1.2, 10.1], "O61": [4.38, 0.35, 3.52], "O62": [6.9, 3.4, 7.97], "O63": [2.2, 10.81, 2.81], "O64": [1.96, 10.34, 7.85], "O65": [0.55, 2.14, 3.14], "O66": [9.4, 3.76, 9.33], "O67": [7.03, 10.84, 1.94], "O68": [7.63, 7.79, 6.01], "O69": [8.44, 10.92, 6.26], "O70": [6.68, 4.94, 5.61], "O71": [0.93, 1.95, 8.52], "O72": [2.21, 3.86, 9.5], "O73": [0.57, 3.97, 1.0], "O74": [9.1, 6.2, 1.45], "O75": [1.55, 7.63, 6.25], "O76": [3.39, 8.48, 7.52], "O77": [3.28, 6.01, 8.01], "O78": [5.64, 2.51, 2.51], "O79": [9.16, 0.23, 1.28], "O80": [1.66, 3.81, 6.61], "O81": [7.11, 9.7, 10.31], "O82": [8.29, 7.22, 9.16], "O83": [4.59, 4.06, 4.02], "O84": [6.38, 7.2, 0.72], "O85": [4.09, 6.06, 2.31], "O86": [1.51, 6.75, 1.33], "O87": [4.86, 3.98, 0.5], "O88": [5.26, 9.76, 6.36], "O89": [4.51, 3.19, 8.81], "O90": [9.11, 2.58, 7.05], "O91": [0.46, 6.75, 3.66], "O92": [5.56, 7.6, 8.55], "O93": [9.7, 9.16, 10.57], "O94": [8.35, 2.8, 2.16], "O95": [4.81, 8.87, 2.59], "O96": [3.57, 1.15, 7.28], "O97": [8.56, 8.64, 2.68], "O98": [4.19, 3.9, 6.51], "O99": [6.98, 2.36, 10.28], "O100": [3.71, 7.99, 10.61], "O101": [1.62, 10.07, 10.91], "O102": [6.21, 0.95, 7.76], "O103": [2.65, 10.26, 5.2], "O104": [9.19, 0.72, 3.74], "O105": [2.79, 2.45, 1.48], "O106": [7.01, 10.05, 4.48], "O107": [9.82, 9.03, 5.05], "O108": [10.35, 6.18, 9.54], "O109": [1.44, 7.9, 9.27], "Rh110": [1.52, 3.31, 2.31]}}, "gap_in_hse06_ev": 5.67, "gap_in_r2scan_ev": 4.57, "levels": [{"charges": "+1/0", "above_valence_edge_in_hse06_ev": 1.34, "below_conduction_edge_in_hse06_ev": 4.34, "above_valence_edge_in_r2scan_ev": 0.74}, {"charges": "0/−1", "above_valence_edge_in_hse06_ev": 3.32, "below_conduction_edge_in_hse06_ev": 2.35, "above_valence_edge_in_r2scan_ev": 2.59}, {"charges": "−1/−2", "above_valence_edge_in_hse06_ev": 4.58, "below_conduction_edge_in_hse06_ev": 1.09, "above_valence_edge_in_r2scan_ev": 3.78}], "vertical_levels": [{"from_charge": "+1", "to_charge": "0", "above_valence_edge_in_hse06_ev": 2.59, "below_conduction_edge_in_hse06_ev": 3.08}, {"from_charge": "0", "to_charge": "+1", "above_valence_edge_in_hse06_ev": 0.2, "below_conduction_edge_in_hse06_ev": 5.47}, {"from_charge": "0", "to_charge": "−1", "above_valence_edge_in_hse06_ev": 4.84, "below_conduction_edge_in_hse06_ev": 0.83}, {"from_charge": "−1", "to_charge": "0", "above_valence_edge_in_hse06_ev": 1.74, "below_conduction_edge_in_hse06_ev": 3.93}, {"from_charge": "−1", "to_charge": "−2", "above_valence_edge_in_hse06_ev": 6.17, "below_conduction_edge_in_hse06_ev": -0.49, "notes_on_hse06": ["Here it lies within the conduction band."]}, {"from_charge": "−2", "to_charge": "−1", "above_valence_edge_in_hse06_ev": 3.13, "below_conduction_edge_in_hse06_ev": 2.54}], "u_by_charge_in_hse06_ev": {"0": 1.99, "−1": 1.26}, "states_in_hse06": [{"charge": "+1", "unpaired_electrons": 1, "carriers": "on or beside the defect", "lowest_of_the_charges_tried_at_fermi_levels": "below 1.34 eV", "formation_energy_in_r2scan_ev": 7.26, "correction_included_in_hse06_ev": 0.47, "bonds_of_the_added_Rh": "O at 1.80, O at 1.86, O at 1.95, O at 1.96, O at 2.14 Å", "atoms_with_most_spin": [{"atom": "Rh110", "spin": 0.67}], "other_minima": [{"uncorrected_energy_over_this_in_hse06_ev": 0.66, "unpaired_electrons": 3}], "unpaired_electrons_tried_in_either_method": [1, 3, 5], "starts": {"HSE06": 2, "r²SCAN": 12}, "largest_force_ev_per_angstrom": 0.015, "relaxed_positions_of_atoms_that_moved_over_0.15_angstrom": {"Al2": [10.26, 10.99, 10.33], "Al7": [1.63, 1.05, 4.53], "Al13": [2.03, 8.45, 0.42], "Al20": [2.15, 0.7, 8.52], "Al27": [2.07, 0.56, 0.73], "Al32": [3.37, 9.57, 3.35], "Al33": [4.87, 2.18, 7.19], "Al36": [2.7, 4.04, 5.15], "O44": [1.85, 4.65, 3.49], "O46": [2.77, 2.4, 4.29], "O47": [5.46, 1.73, 5.45], "O50": [0.37, 1.6, 5.56], "O53": [2.52, 8.05, 3.81], "O60": [3.18, 1.19, 9.94], "O61": [4.24, 0.38, 3.27], "O63": [2.45, 9.79, 1.81], "O64": [1.82, 10.32, 7.46], "O65": [0.95, 1.36, 2.9], "O73": [0.74, 3.94, 1.08], "O95": [4.92, 8.77, 2.66], "O96": [3.43, 1.07, 7.22], "O101": [1.56, 10.32, 10.1], "O103": [2.66, 10.27, 4.96], "O105": [2.88, 2.16, 1.42], "Rh110": [1.74, 3.11, 2.56]}}, {"charge": "0", "unpaired_electrons": 0, "carriers": "on or beside the defect", "lowest_of_the_charges_tried_at_fermi_levels": "above 1.34 eV and below 3.32 eV", "formation_energy_in_r2scan_ev": 8.0, "bonds_of_the_added_Rh": "O at 1.84, O at 1.90, O at 2.02, O at 2.10, O at 2.12 Å", "other_minima": [{"uncorrected_energy_over_this_in_hse06_ev": 0.43, "unpaired_electrons": 2}], "unpaired_electrons_tried_in_either_method": [0, 2, 4], "starts": {"HSE06": 2, "r²SCAN": 15}, "largest_force_ev_per_angstrom": 0.026, "relaxed_positions_of_atoms_that_moved_over_0.15_angstrom": {"Al2": [10.25, 11.0, 10.34], "Al7": [1.62, 0.99, 4.45], "Al13": [2.06, 8.47, 0.42], "Al15": [9.8, 1.53, 2.16], "Al20": [2.14, 0.68, 8.6], "Al27": [2.04, 0.61, 0.88], "Al30": [2.32, 6.42, 2.95], "Al32": [3.38, 9.53, 3.36], "Al33": [4.85, 2.17, 7.2], "O44": [1.91, 4.72, 3.45], "O46": [2.75, 2.37, 4.32], "O47": [5.43, 1.71, 5.45], "O50": [0.38, 1.58, 5.51], "O53": [2.53, 8.01, 3.81], "O61": [4.23, 0.36, 3.27], "O63": [2.53, 9.72, 1.79], "O64": [1.82, 10.32, 7.49], "O65": [1.05, 1.07, 2.75], "O73": [0.7, 3.94, 1.09], "O94": [8.5, 2.81, 2.19], "O95": [4.95, 8.74, 2.69], "O96": [3.43, 1.05, 7.28], "O101": [1.53, 10.32, 10.15], "O103": [2.67, 10.23, 4.98], "O105": [2.86, 2.2, 1.46], "Rh110": [1.66, 3.08, 2.64]}}, {"charge": "−1", "unpaired_electrons": 1, "carriers": "on or beside the defect", "lowest_of_the_charges_tried_at_fermi_levels": "above 3.32 eV and below 4.58 eV", "formation_energy_in_r2scan_ev": 10.59, "correction_included_in_hse06_ev": 0.01, "bonds_of_the_added_Rh": "O at 1.91, O at 1.95, O at 2.02, O at 2.18 Å", "atoms_with_most_spin": [{"atom": "Rh110", "spin": 0.79}, {"atom": "O44", "spin": 0.11, "from_the_added_atom_angstrom": 1.9, "bonds": "Al at 1.83, Al at 1.85, Rh at 1.91 Å"}], "unpaired_electrons_tried_in_either_method": [1, 3], "starts": {"HSE06": 1, "r²SCAN": 17}, "largest_force_ev_per_angstrom": 0.018, "relaxed_positions_of_atoms_that_moved_over_0.15_angstrom": {"Al2": [10.24, 11.02, 10.36], "Al13": [2.08, 8.45, 0.42], "Al15": [9.86, 1.53, 2.17], "Al20": [2.13, 0.65, 8.6], "Al24": [7.11, 1.81, 1.53], "Al25": [3.59, 2.82, 10.35], "Al27": [2.06, 0.57, 0.92], "Al32": [3.38, 9.51, 3.37], "Al33": [4.83, 2.14, 7.18], "Al36": [2.58, 4.05, 5.1], "O44": [1.68, 4.77, 3.66], "O46": [2.78, 2.38, 4.3], "O47": [5.44, 1.7, 5.44], "O50": [0.4, 1.56, 5.48], "O53": [2.55, 7.97, 3.84], "O57": [3.18, 5.69, 5.26], "O60": [3.16, 1.07, 9.96], "O61": [4.23, 0.33, 3.3], "O63": [2.62, 9.65, 1.75], "O64": [1.81, 10.28, 7.51], "O65": [1.05, 0.8, 2.75], "O73": [0.76, 3.99, 1.01], "O78": [5.81, 2.49, 2.54], "O79": [9.02, 0.35, 1.16], "O91": [0.37, 6.91, 3.61], "O94": [8.55, 2.83, 2.19], "O95": [4.97, 8.7, 2.72], "O96": [3.4, 1.04, 7.25], "O101": [1.49, 10.3, 10.19], "O103": [2.66, 10.22, 4.99], "O105": [2.95, 2.09, 1.4], "Rh110": [1.83, 3.23, 2.54]}}, {"charge": "−2", "unpaired_electrons": 0, "carriers": "on or beside the defect", "lowest_of_the_charges_tried_at_fermi_levels": "above 4.58 eV", "formation_energy_in_r2scan_ev": 14.37, "correction_included_in_hse06_ev": 0.39, "bonds_of_the_added_Rh": "O at 1.96, O at 2.03, O at 2.06, O at 2.22, Al at 3.03 Å", "other_minima": [{"uncorrected_energy_over_this_in_hse06_ev": 0.4, "unpaired_electrons": 2}], "unpaired_electrons_tried_in_either_method": [0, 2, 4], "starts": {"HSE06": 2, "r²SCAN": 16}, "largest_force_ev_per_angstrom": 0.033, "relaxed_positions_of_atoms_that_moved_over_0.15_angstrom": {"Al2": [10.24, 10.99, 10.4], "Al11": [0.77, 3.1, 10.01], "Al13": [2.16, 8.47, 0.42], "Al15": [9.91, 1.52, 2.19], "Al16": [3.67, 7.5, 8.94], "Al20": [2.14, 0.59, 8.61], "Al21": [9.78, 7.97, 9.37], "Al24": [7.17, 1.81, 1.59], "Al25": [3.68, 2.73, 10.34], "Al26": [8.45, 2.5, 8.9], "Al27": [2.07, 0.58, 0.98], "Al30": [2.25, 6.42, 2.92], "Al32": [3.41, 9.51, 3.4], "Al33": [4.87, 2.09, 7.31], "Al34": [3.49, 10.16, 6.62], "Al36": [2.23, 4.14, 4.96], "Al37": [4.94, 5.02, 5.56], "Al41": [6.18, 3.65, 9.73], "O44": [1.44, 4.96, 3.63], "O46": [2.83, 2.49, 4.35], "O47": [5.45, 1.72, 5.5], "O50": [0.45, 1.58, 5.44], "O53": [2.62, 7.94, 3.91], "O57": [3.18, 5.51, 5.37], "O60": [3.13, 0.96, 9.99], "O61": [4.22, 0.38, 3.34], "O62": [7.12, 3.41, 8.1], "O63": [2.64, 9.63, 1.79], "O64": [1.79, 10.26, 7.5], "O65": [1.08, 0.77, 2.74], "O66": [9.6, 3.82, 9.31], "O70": [6.7, 4.94, 5.79], "O72": [2.41, 3.67, 9.38], "O73": [0.94, 4.06, 0.9], "O75": [1.49, 7.48, 6.27], "O78": [5.87, 2.46, 2.59], "O83": [4.82, 4.05, 4.05], "O86": [1.58, 6.9, 1.27], "O89": [4.84, 2.74, 9.0], "O91": [0.36, 7.16, 3.46], "O94": [8.6, 2.83, 2.24], "O95": [5.0, 8.75, 2.74], "O96": [3.42, 0.99, 7.28], "O98": [4.31, 3.77, 6.8], "O99": [7.26, 2.36, 10.39], "O100": [3.87, 8.06, 10.64], "O101": [1.45, 10.22, 10.21], "O103": [2.65, 10.24, 4.98], "O105": [2.97, 2.07, 1.35], "O109": [1.82, 7.91, 9.29], "Rh110": [2.12, 3.44, 2.47]}}]}